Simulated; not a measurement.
{"formula": "CuFeI2Cl2", "space_group": "C2", "property": "refractive index and optical absorption", "method": {"name": "r²SCAN+U+rVV10 by independent particles, moved to HSE06's gap, without excitons, local fields, phonons or spin–orbit coupling", "program": "dft", "known_error": "We have no test on magnets, and in our tests on 54 other crystals with direct gaps over 1.2 eV, it missed the refractive index measured below the gap by 3% on average."}, "notes": ["Spin–orbit coupling, which is left out, narrows the band gap by an estimated 0.08 eV, and may move the onsets by as much.", "The onsets share the error of HSE06's gap. In our tests on 44 magnetic insulators of 3d metals, HSE06 missed the measured gap, mostly an edge of absorption, by 0.7 eV on average, and was usually too wide.", "The remaining notes are on the crystal's structure and ground state.", "r²SCAN binds monovalent Cu in halides too weakly against divalent Cu and the metal, by 0.3 to 0.5 eV for each Cu atom in our tests against measurement. So it makes the real CuCl, CuBr and CuI unstable, and halides with less Cu too stable.", "In our tests on five chlorides and bromides, the gap in r²SCAN with a U was up to 1.5 eV too narrow.", "r²SCAN+U+rVV10 can choose the wrong magnetic order, or give one to a crystal that really has none."], "caution": "Some of these results are doubtful; see the notes after them.", "values": {"refractive_index_at_long_wavelengths": 2.27, "electronic_permittivity": 5.18, "refractive_index_at_589_nm": 3.11, "refractive_index_at_589_nm_by_polarisation": {"at 24° from a": 2.74, "at 39° from b": 3.09, "at 44° from c": 3.45}, "birefringence_at_long_wavelengths": 0.156, "birefringence_at_589_nm": 0.711, "abbe_number": null, "onset_of_direct_absorption_at_1_per_μm_eV": 1.9, "onset_above_band_gap_eV": 0.11, "onset_of_direct_absorption_at_10_per_μm_eV": 2.12, "direct_absorption_at_589_nm_per_μm": 9.4, "efficiency_of_an_ideal_solar_cell_0.5_μm_thick_by_direct_absorption_percent": 23.0}, "structure": {"cell": {"a": 8.336, "b": 10.579, "c": 5.733, "beta": 134.14}, "sites": [["Cu", "2a", 0, 0, 0], ["Fe", "2b", 0, 0.2263, 0.5], ["I", "4c", 0.2479, 0.366, 1.0093], ["Cl", "4c", 0.2161, 0.1152, 0.4748]], "relaxed_in": "r²SCAN+U+rVV10 (U = 2.5 eV on Fe)", "starting_structure": "a calculated one from the Open Quantum Materials Database"}, "ground_state": {"method": "r²SCAN+U+rVV10", "program": "dft", "energy_above_hull_meV_per_atom": 135, "magnetic_order": "antiferromagnetic"}, "notes_on_the_results": {"notes": ["Every transition is moved up by 1.00 eV, which makes the least direct gap 1.89 eV, as in HSE06. The band gap in HSE06 is 1.79 eV, and without phonons nothing is absorbed between the two.", "The transition across r²SCAN+U+rVV10's least direct gap is weak: its Kane energy 2|p|²/m is 0.03 eV, as a mean over polarisations. No transition at that point up to 3.0 eV higher has a mean Kane energy of 1 eV.", "Some polarisation reaches 1 per μm at 1.89 eV, and at 1.98 eV all of them do, a spread of 0.09 eV. The first polarisation lies at 35° from c and the last at 43° from a, 83° apart.", "Up to 9 eV, the mean ε₂, smoothed by 0.1 eV, has peaks of 8.5 at 2.4 eV, 1.5 at 3.8 eV and 1.8 at 5.0 eV.", "Light of 589 nm lies above the direct gap, so the index there is the real part of a complex one, which we haven't tested and which can change fast with the wavelength. The mean index doesn't rise from 656 nm to 486, where it is 2.90 and 2.13, so it has no Abbe number.", "Sunlight (AM1.5G) offers 20.0 mA/cm² above the band gap of 1.79 eV, of which a film 500 nm thick on a mirror, with no reflection at its front, absorbs 16.9 by direct transitions. With only the radiative loss of a perfect absorber with that gap, a film's efficiency would be 23.0%. That is as uncertain as the absorption near the edge.", "The shift exceeds the gap that it corrects, so the strength of the absorption near the edge is uncertain. Where that absorption is strong, the index is uncertain too, even at long wavelengths. In a magnet one shift for all transitions is crude, and those within an ion's own shell, which colour many such crystals, are missing. If p, d or f levels of I form a band edge, spin–orbit coupling mixes them, which can brighten a weak or forbidden transition, though not one that parity forbids, and can shrink the spread between polarisations."]}, "run_times": {"this_property": ["HSE06 single point with band energies (12 atoms, 24 k-points, bands at 6 k-points, spin-polarised): 48 s on 16 vCPUs (AMD EPYC).", "r²SCAN+U+rVV10 single point with independent-particle optics (12 atoms, 126 k-points, 157 bands, k·p interpolation between the k-points, spin-polarised): 1.8 min on 16 vCPUs (AMD EPYC).", "r²SCAN+U+rVV10 single point with independent-particle optics (12 atoms, 126 k-points, 1 k-point for the optics, 30 empty bands, spin-polarised): 1.7 min on 16 vCPUs (Intel Xeon).", "Together these used 69 vCPU-minutes."]}}